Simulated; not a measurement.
{"formula": "Ti6FeGe2", "space_group": "P-62m", "property": "altermagnetism and spin splitting", "method": {"name": "r²SCAN", "program": "dft", "known_error": "Its classing of a given order agreed with a second analysis for all 137 antiferromagnets in our tests, so it is as sure as the calculated order and structure."}, "notes": ["The remaining notes are on the crystal's structure and ground state.", "r²SCAN puts the magnetic metals Cr, Fe and Co too low in energy beside many of their compounds, so one that has been made can seem unstable, most of all where that element is among its competing phases."], "caution": "The crystal's structure or ground state is in some doubt; see the notes after the results.", "structure": {"cell": {"a": 7.203, "c": 3.13}, "sites": [["Ti", "3f", 0.4001, 0, 0], ["Ti", "3g", 0.7497, 0, 0.5], ["Fe", "1a", 0, 0, 0], ["Ge", "2d", "1/3", "2/3", 0.5]], "relaxed_in": "r²SCAN", "starting_structure": "a guess, made by putting other elements into a known structure and scaling its cell"}, "values": {"is_altermagnet": false, "largest_spin_moment_within_a_sphere_μB": 0.51}, "ground_state": {"method": "r²SCAN", "program": "dft", "energy_above_hull_meV_per_atom": 47, "magnetic_order": "antiferromagnetic"}, "notes_on_the_results": {"notes": ["In the calculated order, spins are opposed in all of the Ti1–Ti1 pairs at 3.13 Å and in 2/3 at 3.81 Å. An element's sites are numbered as they come in the structure. The real crystal's pattern can be another.", "It isn't an altermagnet, since a translation takes one spin's atoms to the other's, which makes the two spins' bands the same at every k-point. None of the orders that were searched is one.", "The remaining notes are on the crystal's structure and ground state.", "DFT often gives a metal weak moments that the real one lacks, so this one's may not be real."]}}